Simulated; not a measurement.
{"property": "adsorption energy", "adsorbate": "AlMe2Cl", "adsorbate_name": "chlorodimethylaluminium", "adsorbate_formula": "C2H6AlCl", "surface": "bare Cu(100)", "series": ["Adsorption of the methylaluminium chlorides on bare Cu(100), changing the number of Cl", "Adsorption of compounds of Al on bare Cu(100), changing the ligands", "Adsorption of AlMe2Cl on bare Cu, changing the face"], "definition": "The energy of the slab with one adsorbate, less those of the relaxed clean slab and the free adsorbate, so that a negative one means binding. It has no zero-point, thermal or spin–orbit term.", "method": "Plane-wave PAW DFT, with a dipole correction and Gaussian smearing of 0.2 eV, extrapolated to none. r²SCAN+rVV10 relaxed the slabs at a cutoff of 570 eV with a shifted 2×2 mesh, and their energies are single points with a shifted 4×4 mesh. rev-vdW-DF2 and vdW-DF2 each relaxed the lowest structure and its references again, with no search of its own (so a looser form may be lower in it) and with the slab scaled to its own lattice, at 510 eV (570 for vdW-DF2). The free adsorbate is in a box, at Γ with 0.01 eV of smearing, relaxed from a conformer that the learned potential OrbMol chose. The DFT code's cutoffs are the middle of a smooth edge, and its single points have its search for lower electronic states. The slab's runs have no spin.", "slab": "The slab was cut from the bulk crystal, with 4 atomic layers. The lowest 2 are held at the bulk's places. Its cell has 64 Cu, and one adsorbate on one side, which is 0.99 per nm².", "search": "The learned potential PET-MAD with D3 and another learned potential proposed poses from 240 starts and 48 further moves. DFT took a few steps in 10 trials, and went on to relax 4. The search was for the whole molecule, and didn't look for its reactions, whose products may lie much lower. Starts were put in contact, so a barrier may lie between the gas and a structure here.", "known_errors": "Against 16 measured energies of NH₃ and small organic molecules on Cu, Ag, Au and Pt, r²SCAN+rVV10 failed our check. It missed them by 0.22 eV on average (31% of their mean), always binding too strongly, and changes between like cases by 0.22 eV (42%). The other methods' errors in the energies were 11% in rev-vdW-DF2, 34% in vdW-DF2 and 55% in RPBE (4 cases). None of those adsorbates had Al or Cl. Against the RPA on its own structures, on Cu, Ru, Mo and TiN, r²SCAN+rVV10 bound molecules more strongly by 0.42 eV on average (44%, in 38 cases), and atoms and radicals by 0.45 eV (12%, in 17). rev-vdW-DF2 did so by 21% and 13%. In 70 random cases, two searches that were at least as thorough as this one differed by over 0.05 eV in five (by up to 1.2 eV, or about 50%), and in a sixth only one of them found a minimum with the molecule whole. So a lower structure is missed in a few per cent or more. In 25 cases, 1.3 to 2 times the area moved the energy by 0.02 eV on average (1%), and 0.19 at most. On ten metallic faces two more held layers moved CO's and O's energies by 0.06 eV on average (2%), and by 0.13 at most.", "notes": ["The energies count from a single molecule, but its vapour can be largely dimers or larger clusters, from which it would bind less strongly."], "adsorption_energy_eV": {"r²SCAN+rVV10": -1.54, "rev-vdW-DF2": -1.15, "vdW-DF2": -0.63}, "agreement": "The 3 functionals agree on the sign. They span 0.91 eV, or 59% of r²SCAN+rVV10's value.", "the_same_from_half_of_[AlMe2Cl]2_eV": {"r²SCAN+rVV10": -0.82, "rev-vdW-DF2": -0.51, "vdW-DF2": -0.1}, "log10_of_the_desorption_rate_per_s": {"about": "Only an estimate, which takes the binding energy for the barrier. Its prefactor of 1e16 per second is assumed, and could be off by two or three powers of ten. Each 0.1 eV of error in the energy is about another, and r²SCAN+rVV10 mostly binds too strongly, so the true rate is probably higher, and may lie outside the range. A reaction may come first.", "150 °C": {"r²SCAN+rVV10": -2, "range_over_the_functionals": [-2, 8]}, "300 °C": {"r²SCAN+rVV10": 2, "range_over_the_functionals": [2, 10]}}, "in_r²SCAN+rVV10": {"geometry": {"about": "A bond here is a distance within 0.4 Å of the sum of two covalent radii, or 0.3 Å with H.", "binding": "Its Cl is bonded to 1 Cu of the surface; its Al is bonded to 4 Cu of the surface; 1 of its C is bonded to 1 Cu of the surface.", "bonds_to_the_surface": {"adsorbate Cl (which had bonds to 1 Al) to surface Cu": {"ang": [2.36], "bond_index_ICOBI": [0.13]}, "adsorbate Al (which had bonds to 2 C and 1 Cl) to surface Cu": {"ang": [2.57, 2.65, 2.71, 2.72], "bond_index_ICOBI": [0.17, 0.18, 0.22, 0.2]}, "adsorbate C (which had bonds to 1 Al and 3 H) to surface Cu": {"ang": [2.37], "bond_index_ICOBI": [0.07]}}, "height_of_its_lowest_Al_over_the_outermost_Cu_ang": 2.03, "its_most_changed_bonds_free_and_adsorbed_ang": {"Al–Cl": [[2.112, 2.287]], "Al–C": [[1.937, 2.019], [1.937, 1.961]]}, "angles_free_and_adsorbed_deg": {"at its bonded Al": [[116.4, 116.5, 127.1], [103.0, 108.0, 114.0]]}, "largest_move_in_the_slab_but_for_H_ang": {"Cu": 0.17}, "shortest_distance_to_its_periodic_images_ang": 6.0}, "parts_of_the_energy_eV": {"straining_the_slab": 0.08, "straining_the_adsorbate": 0.99, "between_its_periodic_images_without_the_slab": -0.01, "joining_the_two_in_those_shapes": -2.6}, "rVV10's_term_within_the_whole_eV": -0.47, "bader_charges_e": {"net_on_the_adsorbate's_atoms": -0.02, "at_its_closest_bonds_before_and_after": {"adsorbate Cl (which had bonds to 1 Al)": [-0.85, -0.76], "adsorbate Al (which had bonds to 2 C and 1 Cl)": [2.36, 2.17], "adsorbate C (which had bonds to 1 Al and 3 H)": [-0.77, -0.74], "surface Cu": [-0.02, 0.05]}}, "dipole_of_the_free_adsorbate_debye": 2.09, "work_function_clean_and_covered_eV": [4.66, 4.57], "d_band_centre_of_the_clean_site_from_the_fermi_level_eV": {"Cu": -2.5}, "other_relaxed_structures": [{"binding": "Its Cl is bonded to 1 Cu of the surface; its Al is bonded to 4 Cu of the surface.", "closest_bonds": ["adsorbate Cl (which had bonds to 1 Al) to surface Cu, 2.35 Å", "adsorbate Al (which had bonds to 2 C and 1 Cl) to surface Cu, 2.67 Å"], "energy_from_the_same_zero_eV": -1.53}, {"binding": "Its Al is bonded to 2 Cu of the surface; its Cl is bonded to 2 Cu of the surface; 1 of its C is bonded to 1 Cu of the surface.", "closest_bonds": ["adsorbate Al (which had bonds to 2 C and 1 Cl) to surface Cu, 2.47 Å", "adsorbate Al (which had bonds to 2 C and 1 Cl) to surface Cu, 2.56 Å"], "energy_from_the_same_zero_eV": -1.5}], "structure": {"about": "In Å, from the slab's nearest atom, with z along the outward normal.", "cell_ang": [[10.07, 0.0, 0.0], [0.0, 10.07, 0.0], [0.0, 0.0, 26.0]], "adsorbate": ["Al -1.21 1.28 1.87", "C -0.06 -0.31 2.35", "H 0.44 0.13 3.22", "H 0.76 -0.81 1.81", "H -0.73 -1.10 2.69", "C -2.78 1.50 3.03", "H -2.45 1.53 4.08", "H -3.49 0.68 2.92", "H -3.32 2.43 2.83", "Cl 0.19 3.05 2.22"], "nearest_atoms_of_the_slab": ["Cu 0.00 0.00 0.00", "Cu 0.03 2.57 -0.09", "Cu -2.49 2.50 -0.17", "Cu -2.51 0.04 -0.18", "Cu 0.03 -2.53 -0.19", "Cu 2.58 0.02 -0.18", "Cu 0.03 5.08 -0.16", "Cu 2.55 -2.50 -0.18", "Cu 2.58 2.54 -0.17", "Cu -5.00 2.54 -0.18", "Cu -5.01 0.02 -0.18", "Cu -2.49 -2.50 -0.18", "Cu 1.27 -1.21 -1.88", "Cu -1.19 1.28 -1.87"]}}, "as_the_other_functionals_relaxed_it": {"rev-vdW-DF2": {"lattice_longer_by_percent": 1.3, "binding": "Its Cl is bonded to 1 Cu of the surface; its Al is bonded to 4 Cu of the surface.", "bond_from_its_Cl_to_Cu_ang": 2.37}, "vdW-DF2": {"lattice_longer_by_percent": 5.4, "binding": "Its Al is bonded to 1 Cu of the surface; its Cl is bonded to 1 Cu of the surface.", "bond_from_its_Al_to_Cu_ang": 2.71}}, "orbital_levels_from_the_vacuum_eV": {"about": "An empty level within 1.2 eV of the vacuum is left out.", "r²SCAN+rVV10": {"free_adsorbate": {"highest_filled": -6.88}}}, "runs_below": "They are those on the slab with its adsorbate, and any that ran out of memory. The references' had like inputs, and are left out with their warnings. The first steps were stopped after six on purpose, which the DFT code can call a failure.", "run_times": ["relaxations with a learned potential, and not DFT (74 atoms): 23 s on one shared H100.", "search for poses with the learned potential PET-MAD-S 1.6.0 and D3 (74 atoms): 666 s on 16 vCPUs (AMD EPYC).", "r²SCAN+rVV10 first steps from several poses in the DFT code, 3 runs (74 atoms): 562 to 958 s each on 8 vCPUs (AMD EPYC, Intel Xeon).", "r²SCAN+rVV10 relaxation, 4 runs (74 atoms): 110 to 631 s each on 8 vCPUs (AMD EPYC, Intel Xeon).", "r²SCAN+rVV10 single point, 3 runs (74 atoms): 199 to 402 s each on 16 vCPUs (AMD EPYC).", "rev-vdW-DF2 relaxation (74 atoms): 413 s on 8 vCPUs (Intel Xeon).", "rev-vdW-DF2 single point (74 atoms): 113 s on 16 vCPUs (Intel Xeon).", "vdW-DF2 relaxation (74 atoms): 996 s on 8 vCPUs (Intel Xeon).", "vdW-DF2 single point (74 atoms): 79 s on 16 vCPUs (AMD EPYC).", "run in the DFT code that needed more memory: 62 s on 8 vCPUs (AMD EPYC)."]}